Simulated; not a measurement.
{"formula": "Rb2LiAsO4", "space_group": "Cmc2_1", "property": "Bader charges", "method": {"name": "r²SCAN, with Bader's analysis of the density", "program": "our DFT code", "known_error": "In our tests on over 100 crystals, our DFT code's and VASP's mean charges of an element differed by 0.01 e in the median, and by about 0.3 e at most, in perchlorates, where our DFT code's match a calculation with all the electrons."}, "notes": ["A Bader charge is not an oxidation state: in a salt it's usually smaller, and in an alloy it also counts how the atoms share the space.", "Our own script averages the atoms' charges, and gives any maximum of the density on a bond between two like atoms of a non-metal or metalloid to those atoms.", "The remaining notes are on the crystal's structure and ground state.", "The gap in r²SCAN is typically 20 to 30% too narrow, by our tests."], "values": {"mean_charges_e": {"Rb": 0.87, "Li": 0.89, "As": 2.75, "O": -1.35}, "mean_basin_volumes_Å3": {"Rb": 25.5, "Li": 3.0, "As": 8.0, "O": 17.9}}, "structure": {"cell": {"a": 5.803, "b": 11.713, "c": 7.876}, "sites": [["Rb", "4a", 0, 0.0583, 0], ["Rb", "4a", 0, 0.3962, 0.1483], ["Li", "4a", 0, 0.2039, 0.4192], ["As", "4a", 0, 0.3103, 0.7055], ["O", "4a", 0, 0.1666, 0.6732], ["O", "4a", 0, 0.3665, 0.5062], ["O", "8b", 0.2373, 0.355, 0.8107]], "relaxed_in": "r²SCAN", "starting_structure": "a measured one from the Crystallography Open Database"}, "ground_state": {"method": "r²SCAN", "program": "our DFT code", "energy_above_hull_meV_per_atom": 0, "magnetic_order": "none"}, "run_times": {"this_property": ["Our DFT code, r²SCAN single point with Bader charges (16 atoms, 160 k-points): 17 s on 4 vCPUs (AMD EPYC)."]}}